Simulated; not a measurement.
{"formula": "HfF4", "space_group": "C2/c", "property": "effective masses", "method": {"name": "r²SCAN without spin–orbit coupling or phonons, as the bare bands' conductivity masses, averaged over each edge's carriers at 300 K", "program": "The DFT code and BoltzTraP2 26.3.1", "known_error": "We have no test on bands as narrow as its holes', whose masses depend strongly on the functional, and whose real carriers often hop as small polarons, while in our tests the electrons' masses of 12 semiconductors were 8% off HSE06's."}, "notes": ["A carrier's mass is the harmonic mean over directions.", "The distance to the next band is the least at one k-point, among the states within 0.1 eV of the edge.", "Coordinates of k are in the reciprocal axes of the conventional cell.", "The remaining notes are on the crystal's structure and ground state.", "A real form can lie above another if it is made at high pressure or temperature. DFT can also misrank two forms, as r²SCAN puts rutile above anatase, and hcp Co above bcc.", "The gap of a halide in r²SCAN is typically 25 to 35% too narrow, by our tests."], "values": {"electron_mass_mₑ": 1.2, "electron_masses_by_direction_mₑ": {"along b": 1.1, "at 17° from c": 1.2, "at 17° from the normal to the bc plane": 1.5}, "electron_density_of_states_mass_mₑ": 1.2, "effective_density_of_conduction_states_at_300_K_per_cm3": 3.4e+19, "conduction_bottom_at": "Γ", "distance_to_the_next_conduction_band_eV": 0.97, "hole_mass_mₑ": 6.2, "hole_masses_by_direction_mₑ": {"at 5° from [10−1]": 3.4, "along b": 8.2, "at 24° from [101]": 16}, "hole_density_of_states_mass_mₑ": 8.5, "effective_density_of_valence_states_at_300_K_per_cm3": 6.2e+20, "valence_top_at": "near k = (0.64, 0, −0.65)", "distance_to_the_next_valence_band_eV": 0.0}, "structure": {"cell": {"a": 11.754, "b": 9.912, "c": 7.68, "beta": 126.14}, "sites": [["Hf", "4e", 0, 0.2142, 0.25], ["Hf", "8f", 0.2054, 0.4287, 0.8333], ["F", "4c", 0.25, 0.25, 0], ["F", "4e", 0, 0.6072, 0.25], ["F", "8f", 0.1094, 0.2921, 0.5751], ["F", "8f", 0.1171, 0.0536, 0.4555], ["F", "8f", 0.1183, 0.3796, 0.2826], ["F", "8f", 0.1233, 0.1535, 0.1504], ["F", "8f", 0.212, 0.4706, 0.1063]], "relaxed_in": "r²SCAN", "starting_structure": "a measured one from the Crystallography Open Database"}, "ground_state": {"method": "r²SCAN", "program": "dft", "energy_above_hull_meV_per_atom": 6, "magnetic_order": "none"}, "notes_on_the_results": {"notes": ["The remaining notes are on the crystal's structure and ground state.", "The crystal lies 6 meV per atom above another structure of this formula, one built by analogy with a form of ZrF₄, in space group P4_2/m."]}, "run_times": {"this_property": ["r²SCAN single point with band energies, 5 runs (30 atoms, 3×3×3 k-mesh): from 13 s (bands at 48 k-points) to 96 s (bands at 230 k-points) on 16 vCPUs (AMD EPYC), summing to 3.9 min.", "r²SCAN single point with band energies (30 atoms, 3×3×3 k-mesh, bands at 1 k-point): 19 s on 4 vCPUs (AMD EPYC).", "BoltzTraP2, band interpolation and Boltzmann transport (30 atoms, 11 bands, 529 irreducible k-points): 7 s on 4 vCPUs (AMD EPYC).", "Together these used 65 vCPU-minutes."]}}